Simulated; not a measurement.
{"formula": "Sb8Se3S9", "space_group": "P-1", "property": "point defect", "of": {"defect": "interstitial Se"}, "method": {"name": "r²SCAN+rVV10 supercell at one k-point, searched from several starting structures in PBEsol, corrected for its size, and set against HSE06's band edges", "program": "VASP 6.6.1, with our DFT code for the band edges and the permittivity, and pydefect 0.10.1 for the correction", "known_error": "This sort of defect wasn't checked systematically, but donors' levels deeper than 0.1 eV were 0.4 eV from measured ones on average, and anion vacancies' 0.6 eV; formation energies were 0.5 eV off for Schottky and Frenkel pairs, nearly all in halides, and a like calculation of neutral oxygen vacancies was 0.8 eV off."}, "notes": ["Charges from +4 to −2 were calculated, in a supercell of 80 atoms whose images lie 12.2 Å apart. There, at one mean-value k-point, away from Γ, VASP relaxed 33 defect structures with PBEsol, and then, with r²SCAN+rVV10, the best at each charge that the defect held. A relaxation stops, often at its first step in the second functional, once it is predicted to gain under 4 meV more in the first or 8 meV in the second, and that gain is counted. One that runs out of steps may have up to 50 meV left. The size correction (after Kumagai and Oba) uses a static permittivity of 12 to 106 by axis.", "Each charge's spin was chosen in PBEsol, at a k-point that splits degenerate levels, so a higher one may be the true one. Only its likeliest places were calculated, so a lower one may have been missed. Only the nearest neighbours are listed, so longer bonds may be left out.", "The remaining notes are on the crystal's structure and ground state.", "The gap in r²SCAN+rVV10 is typically 20 to 30% too narrow, by our tests."], "caution": "Some of these results are doubtful; see the notes after them.", "structure": {"cell": {"a": 7.746, "b": 11.295, "c": 12.222, "alpha": 90.31, "beta": 108.35, "gamma": 90}, "sites": [["Sb", "2i", 0.0511, 0.4671, 0.3536], ["Sb", "2i", 0.113, 0.3342, 0.9701], ["Sb", "2i", 0.1396, 0.8228, 0.5312], ["Sb", "2i", 0.2049, 0.96, 0.1508], ["Sb", "2i", 0.3083, 0.0334, 0.8532], ["Sb", "2i", 0.3606, 0.168, 0.473], ["Sb", "2i", 0.3928, 0.6721, 0.0293], ["Sb", "2i", 0.4448, 0.5336, 0.6462], ["Se", "2i", 0.0186, 0.1958, 0.7832], ["Se", "2i", 0.0961, 0.8691, 0.944], ["Se", "2i", 0.2711, 0.3048, 0.2863], ["S", "2i", 0.0633, 0.0613, 0.3783], ["S", "2i", 0.1461, 0.3757, 0.5458], ["S", "2i", 0.187, 0.5591, 0.1204], ["S", "2i", 0.2284, 0.6893, 0.7044], ["S", "2i", 0.3143, 0.4431, 0.8739], ["S", "2i", 0.3492, 0.6203, 0.4515], ["S", "2i", 0.3983, 0.1231, 0.0468], ["S", "2i", 0.4345, 0.9414, 0.6212], ["S", "2i", 0.4776, 0.8063, 0.2051]], "relaxed_in": "r²SCAN+rVV10", "starting_structure": "an ordered model of a disordered alloy, made by putting other elements into a structure from the Materials Project or the Crystallography Open Database and relaxing it with the learned potential PET-OMat"}, "values": {"host_band_gap_eV": 1.68, "stable_charges": [4, 2, 0, -2], "further_charges_may_be_stable": true, "transition_levels": [{"charges": "+4/+2", "above_valence_band_eV": 0.4, "below_conduction_band_eV": 1.28}, {"charges": "+2/0", "above_valence_band_eV": 0.67, "below_conduction_band_eV": 1.01}, {"charges": "0/-2", "above_valence_band_eV": 1.29, "below_conduction_band_eV": 0.39}], "formation_energy_with_fermi_level_at_valence_band_top_eV": {"+4": -0.84, "+3": -0.35, "+2": -0.04, "+1": 0.74, "0": 1.31, "-1": 2.93, "-2": 3.89}, "formation_energy_with_fermi_level_in_mid_gap_eV": 1.31, "growth_for_these_energies": {"favours_the_defect": "most", "chemical_potentials_from_elements_at_0_K_eV": {"Se": 0.0}, "in_equilibrium_with": ["elemental Se"]}, "opposite_growth": {"chemical_potentials_from_elements_at_0_K_eV": {"Se": -0.48}, "in_equilibrium_with": ["elemental Sb", "solid Sb₂S₃ from the Materials Project"], "adds_to_formation_energy_eV": 0.48}, "capture_of_a_carrier": {"charge_before": 2, "captures": "electron", "zero_phonon_line_eV": 0.91, "relaxation_energy_eV": 0.82, "mean_phonon_energy_meV": 14, "huang_rhys_factor": 59.1, "classical_barrier_to_nonradiative_capture_eV": 0.0, "emission_peak_if_radiative_eV": null, "emission_width_at_300_K_eV": null}}, "ground_state": {"method": "r²SCAN+rVV10", "program": "our DFT code", "energy_above_hull_meV_per_atom": 4, "magnetic_order": "none"}, "notes_on_the_results": {"notes": ["Aligned by the mean electrostatic potential, HSE06's valence-band top lies 0.23 eV below r²SCAN+rVV10's, and its conduction-band bottom 0.16 eV above r²SCAN+rVV10's, whose gap is 1.29 eV with the supercell's settings. These values leave out spin–orbit coupling, which narrows the ground state's gap by 0.04 eV. Unless it is said below, a deep level stays put while those edges move, so its depth changes by that edge's shift.", "The level (+4/+2) takes more than one electron at once, but there the charge +3 lies 0.09 eV higher, so near that a negative U isn't shown. The level (+2/0) takes more than one electron at once, but there the charge +1 lies 0.10 eV higher, so near that a negative U isn't shown. The level (0/−2) takes more than one electron at once (negative U), and there the charge −1 lies 0.33 eV higher.", "At a charge of −2, it has 3 Sb at 2.61 to 2.85 Å, 1 S at 2.89 Å and 2 Se at 2.94 Å. At a charge of 0, it has 1 S at 2.21 Å and 1 Sb at 2.60 Å, and one S atom has moved 1.2 Å away from it. At a charge of +2, it has 1 S at 2.21 Å and 1 Se at 2.40 Å. At a charge of +4, it has 1 S at 2.19 Å and 1 Se at 2.60 Å, and one Se atom has moved 0.9 Å away from it.", "These energies put the crystal 4 meV per atom above its competing phases of other formulas, which is within the functional's error, so it is taken as level with them, which narrows the chemical potentials' range or fixes them.", "At a charge of +2 the defect can capture an electron from the conduction-band bottom, which frees 0.91 eV. The atoms then move, by 11.6 amu^½ Å in mass-weighted distance, and give 0.82 eV to phonons, so the emission peaks at 0.09 eV. Of that relaxation, 0.07 eV is the correction for the cell's size, mostly for the ions' polarisation beyond it. The motion and its forces are only those within the cell. By the forces that set off that motion, the phonons' mean energy is 14 meV, and so the Huang–Rhys factor is 59. That makes the band 0.25 eV wide at half its height in the cold, and 0.49 eV at 300 K. The two states' parabolas cross 0.00 eV up, which is the classical barrier to capture without light. Any error in HSE06's gap passes into these energies. This capture is at the level (+2/+1), 0.77 eV above the valence-band top and 0.91 eV below the conduction-band bottom. That isn't among the levels above, since the state at a charge of +1 misses being stable by 0.10 eV where it comes nearest. In that state, with one unpaired electron and 54% of the atoms' spin on one Se, one S and one Sb, it has 2 S at 2.23 to 2.60 Å. Stiff modes rule the phonons' mean energy, so the Huang–Rhys factor is a lower bound. By these energies so much of what the capture frees goes to phonons that it would hardly give light, so its peak and width are only for information. In our tests in GaN, this method's emission peaks were 0.15 to 0.9 eV too low.", "The search stops at a charge of +4, though the defect has more electrons to lose. So a level may be missing, and the formation energy too high where the Fermi level is low.", "With the Fermi level less than 0.21 eV above the valence-band top its energy is below zero, so it would form until it had pushed the Fermi level back."]}, "run_times": {"this_property": ["Our DFT code, r²SCAN single point, 2 runs (40 atoms): 12 s (12 k-points) and 31 s (45 k-points) on 16 vCPUs (AMD EPYC).", "Our DFT code, r²SCAN single point with band energies, 6 runs (40 atoms): from 18 s (12 k-points, bands at 15 k-points) to 62 s (12 k-points, bands at 69 k-points) on 16 vCPUs (AMD EPYC), summing to 3.8 min.", "Our DFT code, HSE06 single point with band energies (40 atoms, 6 k-points, bands at 5 k-points): 7.8 min on 32 vCPUs (AMD EPYC).", "Our DFT code, r²SCAN DFPT Γ-point phonons, permittivity and Born charges with their ground state (40 atoms, 24 k-points, further k-points of its own for the field's response): 13 min on 16 vCPUs (AMD EPYC).", "Our DFT code, r²SCAN DFPT Γ-point phonons with their ground state (40 atoms, 90 k-points): 33 min on 16 vCPUs (AMD EPYC).", "pydefect, finite-size charge corrections, 42 runs: 2 to 18 s each on 4 vCPUs (AMD EPYC), summing to 3.4 min.", "Its runs, timed or not, include those on the perfect crystal, and any on an element, but not those behind its hull of competing phases."]}}